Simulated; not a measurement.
{"formula": "TcH3C2O2Cl2", "space_group": "P-1", "property": "lattice thermal conductivity", "of": {"temperature_K": 300}, "method": {"name": "the phonons' Boltzmann equation with three-phonon, four-phonon and isotope scattering but none by spins, and wave-like tunnelling between branches, on forces from r²SCAN+rVV10", "program": "The DFT code, phono3py 4.13 and FourPhonon 1.3, with our own scripts for the force constants", "known_error": "In our tests near 300 K, some in PBEsol, crystals that were too anharmonic for this method or had imaginary modes came out at 0.3 to 4 times the measured value."}, "notes": ["The forces are those of the antiferromagnetic state that was calculated, at 0 K. Heat that the spins carry is left out, and so is their scattering of phonons. That scattering would lower the lattice's part, above all where the spins are disordered. In our test at 300 K, MnF₂, MnO and MnTe, and NiO and Fe₂O₃ with a U, came out at 0.7 to 1.4 times their measured conductivities, but Cr₂O₃ at 3.4 times.", "An element's sites are numbered in the order in which the structure lists them.", "Tc is taken as one isotope, and the defects that radioactive decay leaves in a real crystal, which lower its conductivity, are left out.", "Wavevectors q are in the reciprocal axes of the conventional cell.", "The remaining notes are on the crystal's structure and ground state.", "Without a U, the gap in r²SCAN+rVV10 of a compound with moments on an open d shell can be several times too narrow.", "r²SCAN+rVV10 can choose the wrong magnetic order, or give one to a crystal that really has none."], "caution": "Some of these results are doubtful; see the notes after them.", "structure": {"cell": {"a": 6.096, "b": 6.379, "c": 8.077, "alpha": 111.21, "beta": 97, "gamma": 108.58}, "sites": [["Tc", "2i", 0.1638, 0.0239, 0.4586], ["H", "2i", 0.2379, 0.7792, -0.031], ["H", "2i", 0.5219, 0.7583, 0.9555], ["H", "2i", 0.3416, 0.6225, 0.0777], ["C", "2i", 0.2158, 0.432, 0.7895], ["C", "2i", 0.3398, 0.6641, 0.9578], ["O", "2i", 0.0068, 0.6922, 0.2401], ["O", "2i", 0.3324, 0.3535, 0.6783], ["Cl", "2i", 0.135, 0.2025, 0.2613], ["Cl", "2i", 0.355, 0.8554, 0.6101]], "relaxed_in": "r²SCAN+rVV10", "starting_structure": "a measured one from the Crystallography Open Database"}, "values": {"conductivity_W_per_m_K": null}, "ground_state": {"method": "r²SCAN+rVV10", "program": "dft", "energy_above_hull_meV_per_atom": 75, "magnetic_order": "antiferromagnetic"}, "notes_on_the_results": {"notes": ["The conductivity isn't settled, since the calculation gives its phonons a mean width of 22.3% of their frequencies, counting none as over 100%, which is too wide for the method, whose limit is 8%. That width may be the method's error, since the crystal has stiff bonds, with phonons up to 3160 cm⁻¹, and where such bonds swing, as in a molecular ion, this method can overstate four-phonon scattering. Without four-phonon scattering, whose calculated rates are unsure once they are so high, the mean width would be 2.1%. The fitted force constants give no imaginary phonon.", "Much of the heat would pass by tunnelling between modes, which this method overestimates in a crystal of weakly bound layers, chains or molecules. The solution itself came to 1.58 W/(m K), as a mean over directions. That and the figures below may be far off, and count as no values. In our tests, crystals that were too anharmonic mostly came out at 0.4 to 0.9 times their measured conductivities, but CuI at 4 times. The force constants were fitted to the forces in 70 randomly displaced supercells, with Born charges found by perturbation theory with PBEsol+U, on the crystal as relaxed in that, with a U of 3.5 eV on Tc.", "By direction, the solution came to 1.98 W/(m K) along a, 1.47 along b and 1.39 along c, and its principal values are 1.25, 1.47 and 2.01. The lowest lies 14° from the normal to a and b. The lowest isn't settled, since much of it is tunnelling between modes, which this method overestimates across weakly bound layers or chains. The middle principal value, 1.47, may be too high, since 66% of it is tunnelling between modes, which this method overestimates across weakly bound chains or molecules.", "The heat capacity is 1.73 MJ/(m³ K). In displacements as large as classical thermal motion's, the cubic forces are 14% of the harmonic ones. The strongest bonds set that figure, which says little of a loosely held atom. Over all the modes, most of which carry little heat, the phonons' widths are on average 22.3% of their frequencies, and would be 2.1% without four-phonon scattering. Four-phonon collisions make 31% of the scattering of those that carry the heat.", "Half of the heat is carried by phonons below 31 cm⁻¹, and nine tenths below 94, in a spectrum that reaches 3160 and whose widest gap runs from 1510 to 3041. Half is carried by free paths of over 11 nm, in modes that hold 0.79% of the heat capacity. Half is carried by phonons that are faster than 1.9 km/s, and half by those that live longer than 6.1 ps. These medians follow whichever modes still carry the heat, so more scattering can raise them.", "By frequency, in steps of 20 cm⁻¹ from zero, the shares of the heat are 20, 48, 15, 5, 3, 1, 2, 1 and 0%, with 5% above 180. By branch, counted from the lowest at each wavevector, the first 6 carry 23, 31, 29, 3, 1 and 1%, and the other 54 together 11%.", "These are the 8 modes with the largest shares of the heat on this mesh of 441 wavevectors, each with its number of equivalent wavevectors, its frequency, speed and lifetime, and their joint share: branch 3 at q = (0, 0, 1/7), ×2, 21 cm⁻¹, 3.2 km/s, 18 ps, 3.7%; branch 3 at q = (0, 1/7, 0), ×2, 26 cm⁻¹, 2.8 km/s, 15 ps, 2.7%; branch 3 at q = (0, 1/7, −1/7), ×2, 23 cm⁻¹, 2.6 km/s, 14 ps, 2.2%; branch 2 at q = (1/9, 0, 0), ×2, 15 cm⁻¹, 2.4 km/s, 18 ps, 2.2%; branch 3 at q = (1/9, −1/7, 0), ×2, 27 cm⁻¹, 3.1 km/s, 9.4 ps, 2.2%; branch 2 at q = (0, 0, 1/7), ×2, 13 cm⁻¹, 2.2 km/s, 22 ps, 2.0%; branch 2 at q = (0, 1/7, 0), ×2, 18 cm⁻¹, 2.1 km/s, 19 ps, 1.9%; branch 2 at q = (0, 1/7, −1/7), ×2, 16 cm⁻¹, 1.8 km/s, 22 ps, 1.8%. The modes nearest Γ also stand for the longer waves that the mesh misses, so their shares, and those of the lowest frequencies, depend on the mesh. The four-phonon rates are sampled at random, so the lifetime and share of a mode that is scattered mostly that way can be far off.", "It would be 30% higher without four-phonon scattering, the same with one isotope of each element, and 1% lower by relaxation times, which treat every collision as resisting the flow. Tunnelling between modes gives 63% of it, or 0.99 W/(m K), which is left out of the shares of the heat above. Our own correction for the longest sound waves, which phono3py's mesh samples poorly, gives 6% of the conductivity. In grains of 100 nm, whose walls scatter every phonon, it is 1.49 W/(m K), or 94% as much. That includes 0.99 W/(m K) of tunnelling, which was calculated again with the walls' scattering added to the modes' widths. Of the heat in those grains, tunnelling aside, half is carried below 33 cm⁻¹ and nine tenths below 105, and the lowest three branches carry 81%. Tunnelling isn't calculated again for the mean values without four-phonon scattering and with one isotope of each element, but is held at 0.99 W/(m K).", "By the fitted force constants, the lowest optical mode at Γ is 75 cm⁻¹, with 70% of its kinetic energy on Cl (67% on Cl1) and 15% on O (10% on O1); and the lowest mode of the waves that double the cell, at q = (1/2, 1/2, 1/2), is 25 cm⁻¹, with 56% of its kinetic energy on Tc, 17% on O, 13% on Cl and 12% on C. Under 40 cm⁻¹ the fit can be off by tens of cm⁻¹, and can hide a weak instability. A mode can be low because its atoms are heavy, so these shares needn't show which atom is held most loosely.", "At 300 K its phonons are strongly damped. Heat then also shifts their frequencies, which is left out, and can change the value by a third or more. The widths and the four-phonon share may be too high, and the conductivity too low, since the crystal has stiff bonds, with phonons up to 3160 cm⁻¹, and where such bonds swing, as in a molecular ion, this method can overstate four-phonon scattering. Hydrogen's zero-point motion is large, and its effect on the force constants is left out. In our test, r²SCAN gave LiH 1.5 times its measured conductivity, and NaH 3 times a pressed pellet's.", "A separate calculation of its harmonic spectrum, by frozen waves, found no imaginary mode at its own wavevectors."]}, "run_times": {"this_property": ["Drawing of randomly displaced supercells: 4 s on 4 vCPUs (AMD EPYC).", "r²SCAN+rVV10 single point, 74 runs (spin-polarised): from 30 s (120 atoms, 6 k-points) to 2.6 min (200 atoms, 2×2×2 k-mesh) on 16 vCPUs (AMD EPYC), summing to 70 min.", "PBEsol+U single point, 2 runs (40 atoms, 24 k-points, spin-polarised): 10 to 11 s each on 16 vCPUs (AMD EPYC).", "PBEsol+U search for the lowest filling of the orbitals (40 atoms, 6 k-points, spin-polarised, light settings): 28 s on 4 vCPUs (AMD EPYC).", "PBEsol+U relaxation, 3 runs (40 atoms, spin-polarised): from 17 s (18 k-points, 2 steps) to 60 s (24 k-points, 17 steps) on 16 vCPUs (AMD EPYC), summing to 2.1 min.", "PBEsol+U single point with band energies, 2 runs (40 atoms, 60 k-points, spin-polarised): 37 s (bands at 29 k-points) and 53 s (bands at 80 k-points) on 16 vCPUs (AMD EPYC).", "PBEsol+U DFPT permittivity and Born charges with their ground state (40 atoms, 24 k-points, further k-points of its own for the field's response, spin-polarised): 1.9 min on 16 vCPUs (AMD EPYC).", "phono3py and FourPhonon, phonon Boltzmann transport with three-phonon scattering and randomly sampled four-phonon processes, after a fit of force constants to given forces (20 atoms, 441 three-phonon q-points): 20 min on 16 vCPUs (AMD EPYC).", "Together these used 26 vCPU-hours."]}}